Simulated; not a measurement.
{"property": "hyperfine couplings of a paramagnetic defect, as ESR and ENDOR would see them", "host": "diamond", "formula": "C", "defect": "Al on a site of C next to Mg on a site of C", "symbol": "Al_C–Mg_C", "charge": 0, "spin_S": "1/2", "method": "Every coupling is calculated by DFT, and not measured, in the plane-wave PAW program VASP 6.6.1 (a patched build), with the tensors as in Szász, Hornos, Marsman and Gali (Phys. Rev. B 88, 075202). Each is under its method's name: the screened hybrid HSE06; DD-PBE0, an unscreened hybrid with a share of 1/ε∞ = 0.173 of exact exchange (with ε∞ from r²SCAN in our DFT code); the meta-GGA r²SCAN; or the GGA PBEsol. With less exact exchange a trapped carrier tends to spread further. The cell has 216 sites, on r²SCAN's lattice from our DFT code, with the Γ point alone, a cutoff of 405 eV and the PAW files Al_GW, C and Mg_pv. The starting structure and the spin came from an earlier search over sites, shapes and spins, in r²SCAN and HSE06 in our DFT code. That state was first relaxed more tightly in HSE06 in that program. HSE06 relaxed it at that spin, aiming at forces under 0.05 eV/Å. Each method was then made self-consistent at that one structure and spin, from HSE06's orbitals. The contact term includes VASP's perturbative term for the core's polarisation at C, which VASP finds with a GGA's potential in every method. It leaves out the frozen core's polarisation at Al and Mg. The calculation is scalar-relativistic, with no spin–orbit coupling, and so has no g shift and no orbital term. It has no vibrations either. Nuclear spins, moments and abundances are from EasySpin's table, after Stone (IAEA INDC(NDS)-0658 and 0650).", "lab_check": "For nuclei other than transition-metal guests' own, the method passed its check against 73 measured couplings of 45 centres: HSE06's median error in a coupling's size was 7%, with 65 within 30%. DD-PBE0's was 7%, r²SCAN's 10% and PBEsol's 19%. HSE06's median error in 16 measured quadrupole couplings' sizes was 8%, and 58 of 71 centres had the point group of their source's model. Signs weren't checked, and many of the measured values were read from abstracts or from others' tables. Another 8 measured centres have no finished calculation.", "known_error": "In tests in HSE06 on a few centres, the largest coupling of the atom with the most spin changed by up to 7% in a cell twice as large (5 centres, in SiC, AlN, Si₃N₄ and HfO₂), by up to 3% with a higher cutoff and finer grids (9 centres), and by under 1% when relaxed further (10). In the first two of those tests, weaker couplings changed by up to 11% and 6%. All of those were at the Γ point. For five more centres in smaller cells of InGaZnO₄, In₂O₃ and ZnO, three of them at a mean-value point, the higher cutoff and finer grids changed none by over 4%. In narrower gaps the spin reaches further, and the errors are larger: for Se⁺ in Si, in PBEsol, 512 sites on a mesh changed the nearest Si's coupling by about 20%, and a weaker one by over a factor of two. Each PAW file was tested on a few small radicals or free ions, against all-electron X2C in PySCF in the same functional, with the coupling's operator by our own code. Each isotope below has VASP's error in a for the worst test with s-like spin, and for the worst with pure p or d spin, whose a comes from polarisation alone, where there was such a test. Those errors are percentages of the all-electron HSE06 value, and a positive one lies on the side away from zero. With p or d spin, much of r²SCAN's and PBEsol's difference from HSE06 in a is this error in the core's treatment, so b and the atoms' spins compare the functionals more fairly. The field gradients weren't tested in that way. Quadrupole couplings of B, Zn, Ga, Ge and In may be somewhat off. Searching 61 defects again, with three times the random moves, found a lower state at 7 of their 183 stable charges (4%).", "definitions": "Couplings are for H = S·A·I, with the state's whole spin S, and include the sign of the isotope's magnetic moment. The isotropic part a is the contact term. The axial part b is half of the dipolar principal value of largest size, so an axial tensor has a + 2b along its axis and a − b across it. At g = 2, 28.0 MHz splits a line by 1 mT. Vzz is the electric field gradient's principal value of largest size, and η is |Vxx − Vyy|/|Vzz|. In the methods other than HSE06, b and Vzz are from the principal values whose axes lie nearest to HSE06's. An atom's spin is the net spin, in electrons, of all the space that is nearer to it than to any other atom, so a vacancy's is shared among its neighbours. The parts by angular momentum are those within its PAW sphere, which misses much of a diffuse orbital and can take in some of a neighbour's. Places are in Å from the defect's middle. They and the axes are in the Cartesian frame of the primitive cell below. A small v is a vacancy.", "notes": ["The quadrupole coupling of Al may be somewhat too small, through its PAW file.", "The energy changes little in HSE06 as the spin is shared otherwise among its atoms, so a real centre may share it otherwise, or show an average."], "structure_in_HSE06": {"in_words": "One Mg lies between the sites, with 9 C at 1.83 to 2.09 Å and 1 Al at 2.16 Å. One Al lies 0.52 Å from a 4-fold site of C, with 6 C at 1.89 to 2.25 Å and 1 Mg at 2.16 Å. A 4-fold site of C is empty, 1.14 Å from the Mg and 1.02 Å from the Al. Those two atoms are 2.16 Å apart.", "atoms_as_element_x_y_z_spin": ["Mg -0.63 -0.65 -0.63 0.01", "Al 0.60 0.63 0.60 0.04", "C 1.15 -0.93 -0.92 0.02", "C -0.92 -0.93 1.15 0.02", "C -0.92 1.14 -0.92 0.08", "C 0.13 -1.83 -1.82 0.00", "C -1.82 -1.83 0.13 0.00", "C -1.82 0.11 -1.82 0.00", "C -0.09 1.84 1.88 0.07", "C 1.88 1.84 -0.09 0.07", "C 1.89 -0.11 1.89 0.35", "C -0.85 -2.70 -0.85 0.00", "C -0.85 -0.86 -2.69 0.00", "C -2.69 -0.86 -0.85 0.00"]}, "spin_on_all_atoms_by_element": {"HSE06": {"Al": 0.04, "C": 0.96, "Mg": 0.01}, "DD-PBE0": {"Al": 0.04, "C": 0.95, "Mg": 0.01}, "r²SCAN": {"Al": 0.03, "C": 0.96, "Mg": 0.01}, "PBEsol": {"Al": 0.04, "C": 0.95, "Mg": 0.01}}, "isotopes": {"²⁷Al": {"I": "5/2", "γ/2π_MHz/T": 11.103, "Q_barn": 0.1466, "natural_abundance_percent": 100.0, "tests_on_radicals": {"with s-like spin": {"all_electron_a_in_HSE06_MHz": 640, "VASP's_error_percent": {"HSE06": -1, "r²SCAN": -5, "PBEsol": 0}}, "with pure p spin": {"all_electron_a_in_HSE06_MHz": -118, "VASP's_error_percent": {"HSE06": 4, "r²SCAN": 11, "PBEsol": -4}}, "VASP's_error_in_b_in_HSE06_percent": 0}}, "²⁵Mg": {"I": "5/2", "γ/2π_MHz/T": -2.608, "Q_barn": 0.199, "natural_abundance_percent": 10.0, "tests_on_radicals": {"with s-like spin": {"all_electron_a_in_HSE06_MHz": -177, "VASP's_error_percent": {"HSE06": 0, "r²SCAN": -6, "PBEsol": 0}}, "VASP's_error_in_b_in_HSE06_percent": 1}}, "¹³C": {"I": "1/2", "γ/2π_MHz/T": 10.708, "natural_abundance_percent": 1.07, "tests_on_radicals": {"with s-like spin": {"all_electron_a_in_HSE06_MHz": 288, "VASP's_error_percent": {"HSE06": 1, "r²SCAN": 9, "PBEsol": 5}}, "with pure p spin": {"all_electron_a_in_HSE06_MHz": 83.2, "VASP's_error_percent": {"HSE06": 5, "r²SCAN": 40, "PBEsol": 19}}, "VASP's_error_in_b_in_HSE06_percent": 3}}}, "about_the_shells": "No symmetry was imposed on the runs. The approximate point group has those of the crystal's operations that keep the nearby atoms within 0.07 Å (0.2 Å in a flexible network, if its bonds match), and the main spins and their couplings within 15%, in HSE06 or on a mesh if one was run. Spins and tensors are averaged over it, since the supercell and its k-point often have less symmetry than the defect. Where they split like nuclei by more than that, the group found is too low. A shell is the nuclei of one element that lie about as far from the defect's middle and whose principal values match within about 5% of the largest, by symmetry or by chance. Its values are their mean, and its place, neighbours and axis are those of one of them. Only the defect's own atoms, those with the most spin and the most strongly coupled are given, and none that lies nearly as close to the defect's image in the next cell. The values are for one frozen structure, whose spin can be gathered on fewer atoms than ESR finds. A real centre that hops or tunnels between like distortions shows their average, and one on another of the host's sites may differ.", "approximate_point_group": "Cs", "shells": [{"nucleus": "²⁷Al", "count": 1, "role": "the defect's own", "place_Å": "0.60 0.63 0.60", "from_the_nearest_atom_with_the_most_spin_Å": 1.97, "neighbours": "6 C at 1.89 to 2.25 Å and 1 Mg at 2.16 Å", "spin_on_each_atom": {"HSE06": 0.037, "DD-PBE0": 0.037, "r²SCAN": 0.032, "PBEsol": 0.041}, "spin_in_its_sphere_in_HSE06": {"s": -0.007, "p": 0.013, "d": 0.035}, "isotropic_a_MHz": {"HSE06": -73.6, "DD-PBE0": -62.7, "r²SCAN": -52.0, "PBEsol": -28.1}, "axial_b_MHz": {"HSE06": 8.71, "DD-PBE0": 7.98, "r²SCAN": 6.83, "PBEsol": 6.46}, "principal_values_in_HSE06_MHz": [-83.5, -81.1, -56.1], "axis_of_b_in_HSE06": "-0.38 0.84 -0.38", "quadrupole_coupling_eQVzz/h_MHz": {"HSE06": -8.6, "DD-PBE0": -8.3, "r²SCAN": -7.39, "PBEsol": -7.65}, "η_in_HSE06": 0.82}, {"nucleus": "²⁵Mg", "count": 1, "role": "the defect's own", "place_Å": "-0.63 -0.65 -0.63", "from_the_nearest_atom_with_the_most_spin_Å": 3.6, "neighbours": "9 C at 1.83 to 2.09 Å and 1 Al at 2.16 Å", "spin_on_each_atom": {"HSE06": 0.007, "DD-PBE0": 0.008, "r²SCAN": 0.008, "PBEsol": 0.01}, "spin_in_its_sphere_in_HSE06": {"s": -0.001, "p": 0.003, "d": 0.005}, "isotropic_a_MHz": {"HSE06": 1.38, "DD-PBE0": 1.3, "r²SCAN": 0.76, "PBEsol": 0.83}, "axial_b_MHz": {"HSE06": -0.66, "DD-PBE0": -0.71, "r²SCAN": -0.72, "PBEsol": -0.82}, "principal_values_in_HSE06_MHz": [2.1, 1.98, 0.06], "axis_of_b_in_HSE06": "-0.44 0.79 -0.44", "quadrupole_coupling_eQVzz/h_MHz": {"HSE06": 8.78, "DD-PBE0": 8.7, "r²SCAN": 8.64, "PBEsol": 8.84}, "η_in_HSE06": 0.61}, {"nucleus": "¹³C", "count": 1, "role": "the one with the most spin in HSE06", "place_Å": "1.89 -0.11 1.89", "neighbours": "3 C at 1.51 Å and 1 Al at 1.97 Å", "spin_on_each_atom": {"HSE06": 0.352, "DD-PBE0": 0.328, "r²SCAN": 0.3, "PBEsol": 0.267}, "spin_in_its_sphere_in_HSE06": {"s": 0.019, "p": 0.224}, "isotropic_a_MHz": {"HSE06": 88.3, "DD-PBE0": 78.8, "r²SCAN": 86.2, "PBEsol": 57.6}, "core's_part_of_a_in_HSE06_MHz": -47.5, "axial_b_MHz": {"HSE06": 41.4, "DD-PBE0": 38.8, "r²SCAN": 36.3, "PBEsol": 31.2}, "principal_values_in_HSE06_MHz": [171, 47.3, 46.5], "axis_of_b_in_HSE06": "-0.57 0.60 -0.57"}, {"nucleus": "¹³C", "count": 1, "place_Å": "-0.92 1.14 -0.92", "from_the_nearest_atom_with_the_most_spin_Å": 4.17, "neighbours": "3 C at 1.48 to 1.63 Å, 1 Mg at 1.84 Å and 1 Al at 2.21 Å", "spin_on_each_atom": {"HSE06": 0.078, "DD-PBE0": 0.083, "r²SCAN": 0.086, "PBEsol": 0.091}, "spin_in_its_sphere_in_HSE06": {"s": 0.005, "p": 0.052}, "isotropic_a_MHz": {"HSE06": 24.4, "DD-PBE0": 24.2, "r²SCAN": 27.2, "PBEsol": 21.9}, "core's_part_of_a_in_HSE06_MHz": -11.2, "axial_b_MHz": {"HSE06": 9.73, "DD-PBE0": 10.4, "r²SCAN": 11.0, "PBEsol": 11.0}, "principal_values_in_HSE06_MHz": [43.8, 14.9, 14.4], "axis_of_b_in_HSE06": "-0.54 0.65 -0.54"}, {"nucleus": "¹³C", "count": 2, "place_Å": "-0.09 1.84 1.88", "from_the_nearest_atom_with_the_most_spin_Å": 2.78, "neighbours": "3 C at 1.50 to 1.53 Å and 1 Al at 1.89 Å", "spin_on_each_atom": {"HSE06": 0.071, "DD-PBE0": 0.07, "r²SCAN": 0.066, "PBEsol": 0.064}, "spin_in_its_sphere_in_HSE06": {"s": 0.004, "p": 0.046}, "isotropic_a_MHz": {"HSE06": 21.4, "DD-PBE0": 19.3, "r²SCAN": 19.6, "PBEsol": 14.4}, "core's_part_of_a_in_HSE06_MHz": -9.5, "axial_b_MHz": {"HSE06": 8.8, "DD-PBE0": 8.58, "r²SCAN": 8.34, "PBEsol": 7.56}, "principal_values_in_HSE06_MHz": [39.0, 12.7, 12.4], "axis_of_b_in_HSE06": "-0.60 0.69 0.41"}, {"nucleus": "¹³C", "count": 2, "place_Å": "3.62 -1.79 1.82", "from_the_nearest_atom_with_the_most_spin_Å": 2.41, "neighbours": "4 C at 1.53 to 1.55 Å", "spin_on_each_atom": {"HSE06": 0.031, "DD-PBE0": 0.029, "r²SCAN": 0.029, "PBEsol": 0.026}, "spin_in_its_sphere_in_HSE06": {"s": 0.003, "p": 0.022}, "isotropic_a_MHz": {"HSE06": 16.4, "DD-PBE0": 15.1, "r²SCAN": 16.6, "PBEsol": 12.0}, "core's_part_of_a_in_HSE06_MHz": -4.5, "axial_b_MHz": {"HSE06": 4.49, "DD-PBE0": 4.29, "r²SCAN": 4.35, "PBEsol": 3.74}, "principal_values_in_HSE06_MHz": [25.4, 12.0, 11.8], "axis_of_b_in_HSE06": "-0.62 0.62 -0.48"}, {"nucleus": "¹³C", "count": 1, "place_Å": "3.59 0.01 3.59", "from_the_nearest_atom_with_the_most_spin_Å": 2.41, "neighbours": "4 C at 1.53 to 1.55 Å", "spin_on_each_atom": {"HSE06": 0.028, "DD-PBE0": 0.027, "r²SCAN": 0.027, "PBEsol": 0.024}, "spin_in_its_sphere_in_HSE06": {"s": 0.003, "p": 0.02}, "isotropic_a_MHz": {"HSE06": 16.0, "DD-PBE0": 14.8, "r²SCAN": 16.6, "PBEsol": 12.2}, "core's_part_of_a_in_HSE06_MHz": -4.08, "axial_b_MHz": {"HSE06": 3.98, "DD-PBE0": 3.81, "r²SCAN": 3.85, "PBEsol": 3.34}, "principal_values_in_HSE06_MHz": [23.9, 12.1, 11.8], "axis_of_b_in_HSE06": "0.60 -0.52 0.60"}, {"nucleus": "¹³C", "count": 1, "place_Å": "2.69 0.89 2.69", "from_the_nearest_atom_with_the_most_spin_Å": 1.51, "neighbours": "4 C at 1.51 to 1.55 Å", "spin_on_each_atom": {"HSE06": 0.0, "DD-PBE0": 0.002, "r²SCAN": 0.0, "PBEsol": 0.005}, "spin_in_its_sphere_in_HSE06": {"s": -0.002, "p": -0.003}, "isotropic_a_MHz": {"HSE06": -12.5, "DD-PBE0": -11.0, "r²SCAN": -10.8, "PBEsol": -7.71}, "core's_part_of_a_in_HSE06_MHz": 0.43, "axial_b_MHz": {"HSE06": 1.28, "DD-PBE0": 1.27, "r²SCAN": 1.26, "PBEsol": 1.25}, "principal_values_in_HSE06_MHz": [-14.3, -13.2, -9.95], "axis_of_b_in_HSE06": "0.66 -0.36 0.66"}], "agreement_between_methods": {"about": "Each is against HSE06. The overlap is 1 − Σ|s − s′|/Σ(|s| + |s′|) over all atoms, and is 1 where their spins are the same. The counts and the mean are over the shells above that have a principal value of 5 MHz or more in HSE06, and the mean is of the changes' sizes, in the principal value whose axis lies nearest to that of HSE06's largest.", "DD-PBE0": {"overlap_of_the_atoms'_spins": 0.97, "shells_with_the_same_sign_of_a": "7 of 7", "same_strongest_shell": true, "mean_change_in_the_largest_principal_value_percent": 8}, "r²SCAN": {"overlap_of_the_atoms'_spins": 0.92, "shells_with_the_same_sign_of_a": "7 of 7", "same_strongest_shell": true, "mean_change_in_the_largest_principal_value_percent": 10}, "PBEsol": {"overlap_of_the_atoms'_spins": 0.88, "shells_with_the_same_sign_of_a": "7 of 7", "same_strongest_shell": true, "mean_change_in_the_largest_principal_value_percent": 27}}, "host_crystal": {"space_group": "Fd-3m", "primitive_cell_Å": ["0.0000 1.7799 -1.7799", "-1.7799 -1.7799 0.0000", "0.0000 1.7799 1.7799"], "supercell_matrix": [[-3, 0, 3], [-3, 0, -3], [-3, -6, -3]], "nearest_image_Å": 10.7}, "run_times": ["a rough start in PBEsol or PBEsol+U, an HSE06 relaxation, and the couplings in HSE06 and then in the three other methods, in VASP (216 atoms): 1,599 s on 16 vCPUs (Intel Xeon)."]}